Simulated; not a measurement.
{"formula": "Rb2LiVSe4", "space_group": "Fddd", "property": "electric field gradients and quadrupole couplings", "method": {"name": "r²SCAN+rVV10", "program": "dft", "known_error": "In our tests on 74 crystals, 83 quadrupole couplings of various elements lay typically 10% from the measured ones, and within 25% four times in five, though small ones can be far off."}, "notes": ["The gradients are for atoms at rest. Vzz is the tensor's principal value of largest size. A coupling is the size of eQVzz/h, for the isotope's tabulated quadrupole moment Q (Stone, IAEA, INDC(NDS)-0833, 2021).", "The remaining notes are on the crystal's structure and ground state.", "The gap in r²SCAN+rVV10 is typically 20 to 30% too narrow, by our tests."], "values": {"sites": {"Rb": {"Vzz_1e21_V_per_m2": 1.69, "asymmetry": 0.06, "isotope": "87Rb", "quadrupole_coupling_size_MHz": 5.44, "highest_NQR_line_MHz": 2.72}, "Li": {"Vzz_1e21_V_per_m2": -0.051, "asymmetry": 0.41, "isotope": "7Li", "quadrupole_coupling_size_MHz": 0.049, "highest_NQR_line_MHz": 0.025}, "V": {"Vzz_1e21_V_per_m2": -0.47, "asymmetry": 0.75, "Vzz_axis": "along b", "isotope": "51V", "quadrupole_coupling_size_MHz": 0.595, "highest_NQR_line_MHz": 0.12}, "Se": {"Vzz_1e21_V_per_m2": 3.81, "asymmetry": 0.22}}}, "structure": {"origin_choice": 2, "cell": {"a": 6.037, "b": 13.368, "c": 23.784}, "sites": [["Rb", "16g", 0.125, 0.125, 0.4453], ["Li", "8a", 0.125, 0.125, 0.125], ["V", "8b", 0.125, 0.125, 0.625], ["Se", "32h", 0.0945, 0.277, 0.9302]], "relaxed_in": "r²SCAN+rVV10", "starting_structure": "a calculated one, made by putting other elements into a structure from the Materials Project or the Crystallography Open Database and relaxing it with the learned potential PET-OMat"}, "ground_state": {"method": "r²SCAN+rVV10", "program": "dft", "energy_above_hull_meV_per_atom": 0, "magnetic_order": "none"}, "notes_on_the_results": {"notes": ["By Löwdin's projections, V's d orbitals hold 3.77 electrons, and dxy + dx²−y² − (dxz + dyz)/2 − dz² is −0.04, with z along the axis of Vzz. These counts move charge from anions to cations, so they compare only between sites with like neighbours, and to about 0.03 electron. A positive imbalance makes Vzz more positive, but uneven p orbitals, which aren't counted, often outweigh it."]}, "run_times": {"this_property": ["r²SCAN+rVV10 single point with electric field gradients (16 atoms, 96 k-points): 19 s on 16 vCPUs (Intel Xeon).", "r²SCAN+rVV10 single point (16 atoms, 96 k-points): 25 s on 16 vCPUs (Intel Xeon).", "Together these used 12 vCPU-minutes."]}}